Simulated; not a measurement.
{"formula": "PbSn3Te4", "space_group": "Pm-3m", "property": "barrier to an ion's migration", "of": {"ion": "Sn", "charge": 2, "mechanism": "interstitial", "path": "the easiest"}, "method": {"name": "r²SCAN+rVV10 in a supercell, on paths from nudged elastic bands in the learned potential PET-MAD", "program": "The DFT code, with UPET 0.3.1 and ASE 3.30 for the paths", "known_error": "For insulators' own interstitials we have compared only four barriers with measurements, and plain r²SCAN was 0.2 to 0.4 eV too low for F in three fluorites, and 0.06 for Ag in AgBr."}, "notes": ["The values leave out spin–orbit coupling.", "The remaining notes are on the crystal's structure and ground state.", "Without spin–orbit coupling, the gap in r²SCAN+rVV10 of a compound of Pb, Bi or Po can be far wider than the real one, as it is in PbTe and Bi₂Te₃."], "values": {"barrier_eV": null}, "structure": {"cell": {"a": 6.375}, "sites": [["Pb", "1a", 0, 0, 0], ["Sn", "3c", 0, 0.5, 0.5], ["Te", "1b", 0.5, 0.5, 0.5], ["Te", "3d", 0.5, 0, 0]], "relaxed_in": "r²SCAN+rVV10", "starting_structure": "an ordered model of a disordered alloy, made by putting other elements into a structure from the Materials Project or the Crystallography Open Database and relaxing it with the learned potential PET-OMat"}, "ground_state": {"method": "r²SCAN+rVV10", "program": "dft", "energy_above_hull_meV_per_atom": 5, "magnetic_order": "none"}, "notes_on_the_results": {"notes": ["No barrier is given, since with the charge of Sn as a simple ion, the saddle's supercell has no gap left, so either that isn't its charge or the supercell is too small.", "The search ran in the learned potential PET-MAD, in a supercell of 64 atoms that repeats every 12.7 Å, with the crystal's lattice held. The interstitial is made by adding Sn²⁺, against a uniform background charge. The crystal's gap is too narrow to tell whether the interstitial keeps that charge, or passes some of it to the bands.", "As the potential relaxes it, without DFT, the interstitial is at (0.29, 0.29, 0.29), with 4 Te at 2.94 to 3.26 Å and 1 Pb at 3.39 Å.", "Energies are counted from the interstitial's lowest form, and the potential's values, with the same correction for the cell's size, are in brackets. Those, and the lengths of the hops, come from structures that the potential relaxed and DFT didn't. The hop calculated in r²SCAN+rVV10 is one in which 2 atoms move together, by 2.61 and 2.61 Å, with its saddle at 0.80 eV (0.58).", "The potential's own energies, on structures that it relaxed and DFT didn't, give 0.58 eV. Taken as they stand, DFT's give a path in the (−1 1 1) plane at 0.80 eV, which includes −0.07 eV for the cell's size, from structures that the potential relaxed and DFT didn't. That figure fails a check, so it may be far off, and doesn't count as a value.", "In the supercell the potential has 0.65 eV for the saddle that limits its own easiest path, and on the same structures, with no atom moved, a second potential, PET-OMat, has 0.44 eV."]}, "run_times": {"this_property": ["The learned potential PET-MAD, relaxations and nudged elastic bands for an interstitial's hops (65 atoms, at least 7 paths, minima and saddles relaxed again with 257 atoms): 15 min on 16 vCPUs (AMD EPYC).", "The learned potential PET-MAD, finite-difference Hessian to precondition DFT's steps, 2 runs (65 atoms): 46 to 48 s each on 4 vCPUs (AMD EPYC).", "r²SCAN+rVV10 single point, 6 runs (65 atoms, 4 k-points, charged cell): 10 to 22 s each on 16 vCPUs (AMD EPYC), summing to 98 s.", "Together these used 4.6 vCPU-hours."]}}